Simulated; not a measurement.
{"formula": "TlAgO(SeO4)", "space_group": "C2/c", "property": "Bader charges", "method": {"name": "r²SCAN, with Bader's analysis of the density", "program": "our DFT code", "known_error": "In our tests on over 100 crystals, our DFT code's and VASP's mean charges of an element differed by 0.01 e in the median, and by about 0.3 e at most, in perchlorates, where our DFT code's match a calculation with all the electrons."}, "notes": ["Sites are numbered by element in the order of the structure's list, and are given only where an element's atoms differ by 0.05 e or more.", "A Bader charge is not an oxidation state: in a salt it's usually smaller, and in an alloy it also counts how the atoms share the space.", "Our own script averages the atoms' charges, and gives any maximum of the density on a bond between two like atoms of a non-metal or metalloid to those atoms.", "The values leave out spin–orbit coupling.", "The remaining notes are on the crystal's structure and ground state.", "r²SCAN puts Cu's and Ag's filled d levels too high, so such a compound's gap is typically 0.8 to 1.5 eV too narrow, and can close."], "structure": {"cell": {"a": 7.431, "b": 9.561, "c": 7.214, "beta": 113}, "sites": [["Tl", "4a", 0, 0, 0], ["Ag", "4e", 0, 0.3334, 0.25], ["Se", "4e", 0, 0.6666, 0.25], ["O", "4e", 0, 0.0976, 0.25], ["O", "8f", 0.1114, 0.2338, 0.6401], ["O", "8f", 0.157, 0.4373, 0.9206]], "relaxed_in": "r²SCAN", "starting_structure": "a calculated one from the Alexandria database"}, "values": {"mean_charges_e": {"Tl": 1.68, "Ag": 0.77, "Se": 2.93, "O": -1.08}, "charges_of_unlike_sites_e": {"O1": -0.96, "O2": -1.1, "O3": -1.11}, "mean_basin_volumes_Å3": {"Tl": 16.8, "Ag": 19.3, "Se": 8.4, "O": 14.7}}, "ground_state": {"method": "r²SCAN", "program": "our DFT code", "energy_above_hull_meV_per_atom": 9, "magnetic_order": "none"}, "run_times": {"this_property": ["Our DFT code, r²SCAN single point with Bader charges (16 atoms, 180 k-points): 11 s on 16 vCPUs (Intel Xeon)."]}}